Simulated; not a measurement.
{"formula": "Ba2BiSbS5", "space_group": "Cmc2_1", "property": "relaxed structure and formation energy", "method": {"name": "r²SCAN+rVV10", "program": "dft", "known_error": "On compounds with a large volume per atom in our tests, it missed measured formation enthalpies by 0.06 eV per atom and volumes by 1.7% on average. Its competing phases and elements may have used any of our builds. Put on one zero, their energies agreed within 0.13 meV per atom in nine of ten, but about one magnetic run in fifty ended in another state."}, "notes": ["A learned potential took the relaxation's first steps, and DFT finished it. No distortion of lower symmetry was looked for, except any that an order of spins or orbitals brings, so the crystal may be unstable against one.", "The values with spin–orbit coupling rest on a further run, with no atom moved. All the others leave it out. In our tests on four compounds of Pb, formation energies lay 0.12 eV per atom below measured enthalpies on average without the coupling, and 0.03 below with it. The states at the Fermi level that it has with the coupling are averaged over about 0.1 eV.", "The hull is built from a list of measured and predicted phases of these elements, in the same method. Most of those were relaxed by a learned potential and then loosely by DFT, which in a few left the potential's cell as it was.", "Without spin–orbit coupling, which lowers free atoms of Tl, Pb, Bi and Po, the cohesive energy is too high.", "A label such as Ba1 counts that element's sites, in the structure's order.", "Our list of phases has no other structure of this formula, so none was compared.", "Without spin–orbit coupling, the gap in r²SCAN+rVV10 of a compound of Pb, Bi or Po can be far wider than the real one, as it is in PbTe and Bi₂Te₃.", "With spin–orbit coupling a gap in r²SCAN+rVV10 is usually too narrow, so it needn't be nearer the real one than the gap without."], "caution": "Some of these results are doubtful; see the notes after them.", "values": {"formation_energy_eV_per_atom": -1.302, "energy_above_hull_meV_per_atom": 75, "cohesive_energy_eV_per_atom": 4.1, "band_gap_eV": 0.36, "gap_is_direct": false, "least_direct_gap_eV": 0.99, "density_g_per_cm3": 5.07, "volume_Å3_per_atom": 27.89, "magnetic_order": "none", "formation_energy_with_spin_orbit_eV_per_atom": -1.263, "band_gap_with_spin_orbit_eV": 0.0, "states_at_fermi_level_with_spin_orbit_per_eV_per_atom": 0.03, "dimensions_of_bonding": 3, "is_polar": true, "nearest_neighbours_Å": {"Sb–S": 2.57, "Bi–S": 2.68, "Ba–S": 3.12}, "neighbours": {"Ba1 and Ba2": "8 S at 3.12 to 3.65 Å", "Bi": "6 S at 2.68 to 3.00 Å [BiS₆ octahedron, uneven bonds, angles 81 to 101°]", "Sb": "5 S (2 at 2.57, 2 at 2.64 and 1 at 3.25 Å)", "S1": "2 Sb at 2.64 Å, 1 Bi at 2.86 Å and 2 Ba at 3.31 and 3.37 Å", "S2": "2 Bi at 2.81 Å (100° apart) and 3 Ba (1 at 3.12 and 2 at 3.25 Å)", "S3": "1 Sb at 2.57 Å, 2 Bi at 3.00 Å and 3 Ba (2 at 3.51 and 1 at 3.65 Å)", "S4": "1 Bi at 2.68 Å, 4 Ba (2 at 3.25 and 2 at 3.26 Å) and 1 Sb at 3.25 Å", "S5": "1 Sb at 2.57 Å and 4 Ba (2 at 3.16 and 2 at 3.20 Å)"}, "shortest_distances_of_other_pairs_Å": {"Ba–Bi": 3.92, "Bi–Sb": 3.96}, "lowest_mixture_of_other_formulas": [{"formula": "Ba8Sb6S17", "space_group": "P2/c", "share_of_atoms": 0.574, "formation_energy_eV_per_atom": -1.506, "structure_is_from": "the Materials Project"}, {"formula": "BaBi2S4", "space_group": "P-6", "share_of_atoms": 0.389, "formation_energy_eV_per_atom": -1.084, "structure_is_from": "the Materials Project"}, {"formula": "BaS", "space_group": "Fm-3m", "share_of_atoms": 0.037, "formation_energy_eV_per_atom": -2.448, "structure_is_from": "the Materials Project"}], "energy_above_that_mixture_meV_per_atom": 75}, "structure": {"cell": {"a": 4.315, "b": 18.139, "c": 12.828}, "sites": [["Ba", "4a", 0, 0.1047, 0], ["Ba", "4a", 0, 0.1341, 0.3746], ["Bi", "4a", 0, 0.2177, 0.6565], ["Sb", "4a", 0, 0.4589, 0.226], ["S", "4a", 0, 0.0631, 0.6121], ["S", "4a", 0, 0.2763, 0.0161], ["S", "4a", 0, 0.329, 0.3052], ["S", "4a", 0, 0.3643, 0.6854], ["S", "4a", 0, 0.4931, 0.9147]], "relaxed_in": "r²SCAN+rVV10", "before_relaxation": {"source": "a calculated one from the Alexandria database", "space_group": "Cmc2_1", "cell": {"a": 4.355, "b": 18.316, "c": 13.104}, "sites": [["Ba", "4a", 0, 0.1049, 0], ["Ba", "4a", 0, 0.1326, 0.3718], ["Bi", "4a", 0, 0.2174, 0.6519], ["Sb", "4a", 0, 0.4578, 0.2226], ["S", "4a", 0, 0.063, 0.6095], ["S", "4a", 0, 0.2762, 0.0124], ["S", "4a", 0, 0.3277, 0.2971], ["S", "4a", 0, 0.3645, 0.6834], ["S", "4a", 0, 0.4952, 0.9095]]}}, "notes_on_the_results": {"notes": ["With a gap as narrow as this crystal's, r²SCAN+rVV10 can put the wrong valley lowest, as it does in Ge.", "Through its 8 S, Ba1 shares faces with 3 Ba, edges with 3 Ba, 3 Bi and 4 Sb, and corners with 4 Ba and 3 Bi. Through its 8 S, Ba2 shares faces with 3 Ba and 1 Bi, edges with 3 Ba, 2 Bi and 2 Sb, and corners with 4 Ba, 2 Bi and 3 Sb. Through its 6 S, Bi shares a face with 1 Ba, edges with 5 Ba, 2 Bi and 2 Sb, and corners with 5 Ba and 1 Sb. Through its 5 S, Sb shares edges with 6 Ba and 2 Bi, and corners with 3 Ba, 1 Bi and 2 Sb (Sb–S–Sb 110°).", "The formation energy is relative to bcc Ba, rhombohedral Bi, rhombohedral Sb and orthorhombic S₈.", "No moments survive from a start with parallel spins.", "The band gap is indirect, from the zone-boundary point k = (0.5, 0.5, 0) to the zone-boundary point k = (0, 1, 0). The least direct gap lies at a point near k = (0.46, 0.03, 0). Here k is in the reciprocal axes of the conventional cell.", "With spin–orbit coupling any gap is at most 0.04 eV."]}, "run_times": {"relaxation_and_ground_state": ["The learned potential PET-MAD, first guess at the structure, which DFT may not use (18 atoms): 20 s on 4 vCPUs (AMD EPYC).", "r²SCAN+rVV10 single point, 2 runs (18 atoms): 23 s (24 k-points) and 37 s (20 k-points, spin-polarised) on 4 vCPUs (AMD EPYC).", "r²SCAN+rVV10 single point (18 atoms, 80 k-points): 17 s on 16 vCPUs (AMD EPYC).", "r²SCAN+rVV10 relaxation (18 atoms, 40 k-points, 9 steps): 32 s on 16 vCPUs (AMD EPYC).", "r²SCAN+rVV10 single point with band energies, 2 runs (18 atoms, 80 k-points): 16 s (bands at 11 k-points) and 22 s (bands at 69 k-points) on 16 vCPUs (AMD EPYC).", "r²SCAN+rVV10+SOC single point with band energies (18 atoms, 24 k-points, bands at 10 k-points): 37 s on 16 vCPUs (AMD EPYC).", "r²SCAN+rVV10+SOC single point with density of states (18 atoms, 60 k-points, 480-point k-mesh for the density of states): 7.2 min on 16 vCPUs (AMD EPYC).", "Together these used 2.6 vCPU-hours."]}}